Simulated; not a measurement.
{"formula": "Zr3C2N", "space_group": "P-3m1", "property": "surface energy and work function", "of": {"face": "(1 0 -1 1)", "termination": "half a plane of N, with Zr at 0.44 Å beneath it as cut"}, "method": {"name": "r²SCAN on a slab", "program": "dft", "known_error": "In our r²SCAN tests, work functions were 0.2 eV too low on average and up to 0.7 (37 faces of 16 crystals), and five elements' mean surface energies within 21% of measurement; compounds' are untested."}, "notes": ["The surface stress is rough: in our test on one face of a metal, it went from 0.8 to 1.9 N/m with the mesh and the thickness.", "The cut leaves half of one plane on each side, and a face that ends in a whole plane can have very different values.", "The cut breaks 38.8 Zr–Zr (3.28 to 3.35 Å), 14.1 Zr–C (2.29 to 2.36 Å) and 10.6 Zr–N (2.35 Å) bonds per nm², for the two new faces together.", "The slab is bare and stoichiometric. A learned potential (PET-OMat) chose its cut and starting positions, from which r²SCAN relaxed it. A reconstruction may have been missed, and no other thickness was tried."], "structure": {"cell": {"a": 3.304, "c": 8.099}, "sites": [["Zr", "1a", 0, 0, 0], ["Zr", "2d", "1/3", "2/3", 0.3298], ["C", "2d", "1/3", "2/3", 0.8277], ["N", "1b", 0, 0, 0.5]], "relaxed_in": "r²SCAN", "starting_structure": "a calculated one from the Open Quantum Materials Database", "slab": {"atoms": 60, "thickness_A": 13.5, "surface_cell": {"a": 6.61, "b": 8.75, "gamma": 79.1}}}, "values": {"surface_energy_J_per_m2": 2.3, "work_function_eV": 3.36, "tensile_surface_stress_averaged_over_directions_N_per_m": -0.2, "outer_atoms_move_out_from_slab_middle_A": {"N": -0.23}}, "ground_state": {"method": "r²SCAN", "program": "dft", "energy_above_hull_meV_per_atom": 2, "magnetic_order": "none"}, "notes_on_the_results": {"notes": ["Another cut of this face gives 2.5 J/m²."]}, "run_times": {"this_property": ["The learned potential PET-OMat, first guess at the structure, which DFT may not use (6 atoms): 7 s on 4 vCPUs (AMD EPYC).", "The learned potential PET-OMat, screening and relaxations of candidate slabs, 3 runs (at most 112 atoms): from 21 s (1 face) to 2.3 min (14 faces) on 16 vCPUs, summing to 3.5 min.", "r²SCAN relaxation in a fixed cell, 4 runs (cell with vacuum): from 27 s (24 atoms, 77 k-points, 6 steps) to 1.9 min (60 atoms, 30 k-points, 5 steps) on 16 vCPUs, summing to 5.2 min.", "r²SCAN single point, 6 runs: from 14 s (24 atoms, 170 k-points, cell with vacuum) to 3.0 min (60 atoms, 63 k-points, cell with vacuum) on 16 vCPUs, summing to 7.5 min.", "r²SCAN single point (6 atoms, 2,856 k-points): 89 s on 4 vCPUs (Intel Xeon).", "Together these used 4.4 vCPU-hours.", "These runs were for 4 cuts of its faces together."]}}